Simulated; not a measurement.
{"formula": "Sc5HfAs6", "space_group": "C2/m", "property": "orbital make-up of the electronic states", "method": {"name": "r²SCAN, with Löwdin's projections of the states", "program": "our DFT code", "known_error": "In our tests on 61 crystals, our DFT code and VASP agreed within 0.05 eV on a centre and 1 point on a share nine times in ten, but another choice of orbitals often changes a share by 10 to 60% of itself, and typically moves a centre by 0.1 eV, or by 0.3 for an early metal's d and 0.7 for a metal's p."}, "notes": ["Our DFT code projects the states on free atoms' orbitals, made orthogonal by Löwdin's method, and our own script averages over energy, so counts and shares are approximate.", "A shell's centre is the mean energy of the middle 80% of its filled states, over all its element's atoms, and its marks are the means around their 10% and 90% points. Its count includes its share of the bonds, so a formally empty shell has one too.", "Energies are from the Fermi level, and states are counted down to −17 eV. A shell may have gaps between its marks, so its centre is a mean and needn't be a level. Weight in a distant band can pull a mark far out, and the centre too.", "Densities of states are of both spins, and are converged to about 5%, except beside narrow peaks and in dips. Those at the Fermi level are averaged over about 0.1 eV, so beside a steep edge they take in its tail.", "The rest of the states lies in shells that aren't named, such as most elements' outer s, or in no orbital, as between the atoms. Most metals' empty p shells aren't projected on, so their neighbours' counts and shares take in part of that weight.", "The d shell of Sc is wide enough to take in part of the neighbours' states, so its weight in the filled states and at the Fermi level can be too high.", "These states are calculated without spin–orbit coupling, which would split Hf 5d."], "values": {"filled_shells": {"Sc 3d": {"electrons_per_atom": 1.8, "centre_eV": null, "lower_mark_eV": null, "upper_mark_eV": -1.2}, "Hf 5d": {"electrons_per_atom": 2.9, "centre_eV": null, "lower_mark_eV": null, "upper_mark_eV": -1.5}, "As 4s": {"electrons_per_atom": 1.6, "centre_eV": -11.28, "lower_mark_eV": -12.0, "upper_mark_eV": -10.2}, "As 4p": {"electrons_per_atom": 4.0, "centre_eV": -3.23, "lower_mark_eV": -4.9, "upper_mark_eV": -1.8}}, "states_at_the_fermi_level_per_eV_per_atom": 0.18, "mean_states_per_eV_per_atom_in_ranges_from_the_fermi_level": {"−1.5 to 0 eV": 0.14, "−0.3 to 0 eV": 0.16, "0 to 0.3 eV": 0.22, "0 to 1.5 eV": 0.5}, "shares_at_the_fermi_level_percent": {"Sc 3d": 61, "As 4p": 18, "Hf 5d": 16, "the rest": 5}, "states_at_the_fermi_level_per_eV_per_atom_of_its_element": {"Sc 3d": 0.27, "Hf 5d": 0.36, "As 4s": 0.001, "As 4p": 0.065}}, "structure": {"cell": {"a": 6.685, "b": 11.571, "c": 6.68, "beta": 109.48}, "sites": [["Sc", "2a", 0, 0, 0], ["Sc", "4g", 0, 0.3326, 0], ["Sc", "4h", 0, 0.1664, 0.5], ["Hf", "2d", 0, 0.5, 0.5], ["As", "4i", 0.2519, 0, 0.7491], ["As", "8j", 0.2486, 0.3343, 0.7488]], "relaxed_in": "r²SCAN", "starting_structure": "a calculated one from the Alexandria database"}, "ground_state": {"method": "r²SCAN", "program": "our DFT code", "energy_above_hull_meV_per_atom": 0, "magnetic_order": "none"}, "notes_on_the_results": {"notes": ["Part of Sc 3d lies far down, among the s bands, which pull its lower mark down to −7.9 eV, and can pull its centre too, which comes out at −2.93 eV, so neither is given as a value.", "Part of Hf 5d lies far down, among the s bands, which pull its lower mark down to −9.4 eV, and can pull its centre too, which comes out at −3.69 eV, so neither is given as a value.", "Within 1.5 eV of the Fermi level the density of states, per eV and atom and averaged over about 0.1 eV, is highest (0.95) at the upper end of that range. Within 1.5 eV of the Fermi level it is lowest (0.10) at −0.85 eV."]}, "run_times": {"this_property": ["Our DFT code, r²SCAN single point with density of states (12 atoms, 294 k-points, 1,584-point k-mesh for the density of states): 56 s on 16 vCPUs (AMD EPYC)."]}}